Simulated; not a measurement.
{"formula": "Cr3MnIr12", "space_group": "P4/mmm", "property": "magnetic ground state among collinear orders", "method": {"name": "r²SCAN", "program": "dft", "known_error": "On metals of V to Ni other than oxides and halides in our tests, it told rightly whether a magnet has a net moment or is an antiferromagnet in 82 of 96, made strong magnets' net moments 14% too large on average, and gave moments to 13 of 22 that have no magnetic order. Its competing phases and elements may have used any of our builds. Put on one zero, their energies agreed within 0.13 meV per atom in nine of ten, but about one magnetic run in fifty ended in another state."}, "notes": ["The moments are spins alone, and a site's is that within a sphere whose radius is about 0.4 of its atom's shortest bond.", "A label such as Cr1 counts that element's sites, in the structure's order.", "The values with spin–orbit coupling rest on a further run, with no atom moved and the spins started along c. All the others leave it out.", "The polarisation is averaged over about 0.1 eV.", "Moments that are too large can reverse the polarisation's sign, as they do in iron.", "r²SCAN puts the magnetic metals Cr, Fe and Co too low in energy beside many of their compounds, so one that has been made can seem unstable, most of all where that element is among its competing phases.", "In our tests r²SCAN made most magnetic metals' net moments too large, a few by over half. A weak moment can be several times too large, and even a large one may not be real."], "caution": "Some of these results are doubtful; see the notes after them.", "values": {"magnetic_order": "ferromagnetic", "kind_of_order_is_decided_in_this_method": true, "net_moment_μB_per_formula_unit": 6.34, "magnetisation_T": 0.33, "site_moments_μB": {"Cr1": 2.26, "Cr2": 2.19, "Mn": 3.43, "Ir1": -0.33, "Ir2": -0.26, "Ir3": -0.33, "Ir4": -0.31, "Ir5": -0.29}, "spin_polarisation_at_fermi_level_percent": 44, "with_spin_orbit": {"sizes_of_spin_moments_μB": {"Cr": 2.23, "Mn": 3.43, "Ir": 0.29}, "net_spin_moment_μB_per_formula_unit": 6.53}, "without_it_on_the_same_k_points": {"sizes_of_spin_moments_μB": {"Cr": 2.21, "Mn": 3.43, "Ir": 0.3}, "net_spin_moment_μB_per_formula_unit": 6.39}, "list_of_orders": [{"order": "parallel spins", "energy_meV_per_magnetic_atom": 0}, {"order": "Cr opposed to Mn (spins opposed in all of the Cr2–Mn pairs at 3.79 Å, none of the Cr1–Cr1 pairs at 3.81 Å and none of the Cr1–Cr2 pairs at 3.84 Å)", "energy_meV_per_magnetic_atom": 54}, {"order": "spins opposed in half of the Cr2–Mn pairs at 3.79 Å, none of the Cr1–Cr1 pairs at 3.81 Å and half of the Cr1–Cr2 pairs at 3.84 Å", "energy_meV_per_magnetic_atom": 57}]}, "structure": {"cell": {"a": 3.806, "c": 15.241}, "sites": [["Cr", "1a", 0, 0, 0], ["Cr", "2g", 0, 0, 0.2516], ["Mn", "1b", 0, 0, 0.5], ["Ir", "1c", 0.5, 0.5, 0], ["Ir", "1d", 0.5, 0.5, 0.5], ["Ir", "2h", 0.5, 0.5, 0.249], ["Ir", "4i", 0, 0.5, 0.1245], ["Ir", "4i", 0, 0.5, 0.3728]], "relaxed_in": "r²SCAN", "starting_structure": "a calculated one from the Alexandria database"}, "ground_state": {"method": "r²SCAN", "program": "dft", "energy_above_hull_meV_per_atom": 1}, "notes_on_the_results": {"notes": ["By their coarse meshes of k-points, the list's energies can be several meV off.", "The opposed moments on Ir are too small to count in the order's name, and over 0.5 μB they would make it ferrimagnetic.", "This is the lowest state found from 14 collinear starts. The list's distances and energies, per Cr or Mn atom, are from rougher runs with fewer k-points, on the structure relaxed from parallel spins. With the two compared states relaxed and with the full k-points, the best other state lies 52 meV per Cr or Mn atom higher. The list leaves out further states, from +59 up."]}}